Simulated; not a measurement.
{"formula": "PtSn", "space_group": "P6_3/mmc", "property": "relaxed structure and ground state", "method": {"name": "r²SCAN+rVV10", "program": "dft", "spin_orbit_shift_from": {"band gap": "r²SCAN+rVV10+SOC", "formation energy": "r²SCAN+rVV10+SOC"}, "in_general": "The crystal is relaxed with density functional theory in a plane-wave PAW code, using r²SCAN+rVV10, with spin. That is r²SCAN, a meta-GGA functional, with the nonlocal rVV10 term for dispersion forces. DFT starts from a learned potential's guess (PET-MAD or PET-OMat) where that lies near the starting structure, and from the starting structure too where the guess goes far. A few collinear magnetic orders are tried wherever a moment survives, and the relaxation keeps the starting symmetry unless such an order lowers it. All this is at 0 K, for perfectly ordered crystals, without zero-point energy, spin–orbit coupling or a Hubbard U."}, "values": {"volume_Å3_per_atom": 20.05, "density_g_per_cm3": 12.99, "formation_energy_eV_per_atom": -0.616, "cohesive_energy_eV_per_atom": 5.41, "band_gap_eV": 0.0, "formation_energy_with_spin_orbit_eV_per_atom": -0.581, "band_gap_with_spin_orbit_eV": 0.0, "magnetic_order": "none"}, "structure": {"cell": {"a": 4.119, "c": 5.458}, "sites": [["Pt", "2a", 0, 0, 0], ["Sn", "2c", "1/3", "2/3", 0.25]], "relaxed_in": "r²SCAN+rVV10", "starting_structure": "a measured one from the Crystallography Open Database", "before_relaxation": {"space_group": "P6_3/mmc", "cell": {"a": 4.108, "c": 5.45}, "sites": [["Pt", "2a", 0, 0, 0], ["Sn", "2c", "1/3", "2/3", 0.25]]}}, "measured": ["Measured at an unlisted temperature: a = 4.108 Å and c = 5.450 Å (Durussel et al., Journal of Alloys and Compounds 215, 175, 1994; COD 1539840). The relaxed volume is 0.7% larger."], "notes_on_the_results": {"notes": ["Relaxed PtSn: space group P6_3/mmc, 4 atoms in the primitive cell, 20.05 Å³ per atom, 12.99 g/cm³", "Neighbours: Pt has 2 Pt at 2.73 Å and 6 Sn at 2.74 Å. Sn has 6 Pt at 2.74 Å. The shortest Sn–Sn distance is 3.62 Å.", "Formation energy: −0.616 eV per atom, from fcc Pt (space group Fm-3m) and grey Sn (space group Fd-3m).", "Magnetism: no moments. No lower state came from starting with parallel spins.", "Band gap (r²SCAN+rVV10): none, so it is a metal. The density of states at the Fermi level, averaged over about 0.1 eV, is 0.34 per eV per atom.", "In r²SCAN+rVV10 it is a metal with spin–orbit coupling and without it. The coupling hardly changes the density of states at the Fermi level.", "In r²SCAN+rVV10 the coupling raises the formation energy by 0.035 eV per atom, to −0.581."]}, "run_times": {"this_calculation": ["r²SCAN+rVV10 single point, 4 runs (4 atoms): from 3 s (180 k-points, spin-polarised) to 4 s (567 k-points, spin-polarised, light settings) on 4 vCPUs (AMD EPYC), summing to 14 s.", "r²SCAN+rVV10 relaxation (4 atoms, 567 k-points, 5 steps): 5 s on 4 vCPUs (AMD EPYC).", "r²SCAN+rVV10 relaxation (4 atoms, 3,072 k-points, 4 steps): 5 s on 16 vCPUs (AMD EPYC).", "r²SCAN+rVV10 single point with band energies (4 atoms, 700 k-points, bands at 218 k-points): 7 s on 4 vCPUs (AMD EPYC).", "r²SCAN+rVV10 single point with density of states (4 atoms, 2,156 k-points): 8 s on 4 vCPUs (AMD EPYC).", "r²SCAN+rVV10+SOC single point with density of states (4 atoms, 2,156 k-points): 10 s on 16 vCPUs (AMD EPYC).", "Together these used 6.3 vCPU-minutes."]}}